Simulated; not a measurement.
{"formula": "Ba3AlSn2", "space_group": "Pnma", "property": "relaxed structure and formation energy", "method": {"name": "r²SCAN", "program": "dft", "known_error": "On alloys and other crystals with few anions or none in our tests, it missed measured formation enthalpies by 0.05 eV per atom and volumes by 1.5% on average. Its competing phases and elements may have used any of our builds. Put on one zero, their energies agreed within 0.13 meV per atom in nine of ten, but about one magnetic run in fifty ended in another state."}, "notes": ["A learned potential took the relaxation's first steps, and DFT finished it. No distortion of lower symmetry was looked for, except any that an order of spins or orbitals brings, so the crystal may be unstable against one.", "The values with spin–orbit coupling rest on a further run, with no atom moved and the spins started along c. All the others leave it out.", "The hull is built from a list of measured and predicted phases of these elements, in the same method. Most of those were relaxed by a learned potential and then loosely by DFT, which in a few left the potential's cell as it was.", "A label such as Ba1 counts that element's sites, in the structure's order.", "The formation energy is relative to bcc Ba, fcc Al and grey Sn.", "Our list of phases has no other structure of this formula, so none was compared.", "r²SCAN puts grey tin, the reference for Sn, about 0.1 eV per atom too far below white tin, the metal (against the real difference in Mehl et al., arXiv:2010.07168). So a metal's formation energy can be about 0.1 eV too high for each Sn atom, as our fit to measured intermetallics also finds, with a wide scatter. That changes its energy above the hull only where elemental Sn is a competing phase."], "caution": "Some of these results are doubtful; see the notes after them.", "structure": {"cell": {"a": 13.806, "b": 4.844, "c": 14.174}, "sites": [["Ba", "4c", 0.0708, 0.25, 0.1169], ["Ba", "4c", 0.1936, 0.25, 0.7989], ["Ba", "4c", 0.3784, 0.25, 0.0564], ["Al", "4c", 0.1415, 0.25, 0.3599], ["Sn", "4c", 0.3003, 0.25, 0.4808], ["Sn", "4c", 0.4595, 0.25, 0.8173]], "relaxed_in": "r²SCAN", "before_relaxation": {"source": "a calculated one from the Alexandria database", "space_group": "Pnma", "cell": {"a": 13.889, "b": 4.818, "c": 14.25}, "sites": [["Ba", "4c", 0.0702, 0.25, 0.1179], ["Ba", "4c", 0.1945, 0.25, 0.7967], ["Ba", "4c", 0.3807, 0.25, 0.0561], ["Al", "4c", 0.1405, 0.25, 0.3606], ["Sn", "4c", 0.3008, 0.25, 0.4804], ["Sn", "4c", 0.4597, 0.25, 0.817]]}}, "values": {"formation_energy_eV_per_atom": -0.653, "energy_above_hull_meV_per_atom": 55, "cohesive_energy_eV_per_atom": 3.36, "band_gap_eV": 0.0, "states_at_fermi_level_per_eV_per_atom": 0.19, "unenhanced_sommerfeld_coefficient_mJ_per_K2_per_mol_of_atoms": 0.45, "density_g_per_cm3": 4.74, "volume_Å3_per_atom": 39.5, "magnetic_order": "antiferromagnetic", "kind_of_order_is_decided_in_this_method": true, "net_moment_μB_per_formula_unit": 0.0, "formation_energy_with_spin_orbit_eV_per_atom": -0.655, "band_gap_with_spin_orbit_eV": 0.0, "states_at_fermi_level_with_spin_orbit_per_eV_per_atom": 0.19, "dimensions_of_bonding": 3, "is_polar": false, "nearest_neighbours_Å": {"Al–Sn": 2.78, "Ba–Al": 3.43, "Ba–Sn": 3.54}, "neighbours": {"Ba1": "5 Sn (2 at 3.57, 2 at 3.76 and 1 at 3.98 Å), 1 Al at 3.58 Å and 5 Ba (1 at 4.33, 2 at 4.54 and 2 at 4.55 Å)", "Ba2": "2 Al at 3.43 Å, 4 Sn (2 at 3.54, 1 at 3.63 and 1 at 3.68 Å) and 5 Ba (2 at 4.32, 1 at 4.45 and 2 at 4.54 Å)", "Ba3": "5 Sn (1 at 3.57, 2 at 3.62 and 2 at 3.75 Å), 3 Al (2 at 3.70 and 1 at 3.82 Å) and 6 Ba at 4.32 to 4.45 Å", "Al": "3 Sn (1 at 2.78 and 2 at 2.86 Å) and 6 Ba at 3.43 to 3.82 Å", "Sn1": "1 Al at 2.78 Å and 7 Ba at 3.54 to 3.98 Å [1 more Ba at 4.74 Å]", "Sn2": "2 Al at 2.86 Å (116° apart) and 7 Ba at 3.57 to 3.76 Å"}, "lowest_mixture_of_other_formulas": [{"formula": "Ba3Al2Sn2", "space_group": "Immm", "share_of_atoms": 0.583, "formation_energy_eV_per_atom": -0.641, "structure_is_from": "the Materials Project"}, {"formula": "Ba3Sn2", "space_group": "P4_32_12", "share_of_atoms": 0.417, "formation_energy_eV_per_atom": -0.802, "structure_is_from": "the Materials Project"}], "energy_above_that_mixture_meV_per_atom": 55}, "notes_on_the_results": {"notes": ["The states at the Fermi level are averaged over about 0.1 eV. Its bands overlap so little that this average may be what gives it most of them, so they and the Sommerfeld coefficient are only rough.", "Only some starts reach its moments, and DFT often gives such a metal moments that the real one lacks, so this one's may not be real.", "It has no gap, as the valence and conduction bands overlap, by at least 0.14 eV.", "With spin–orbit coupling it has no gap, as the valence and conduction bands overlap by at least 0.10 eV. Without it there is none, as they overlap by at least 0.14 eV. The two overlaps come from different k-points, so a change in them needn't all be the coupling's."]}, "run_times": {"relaxation_and_ground_state": ["The learned potential PET-MAD, first guess at the structure, which DFT may not use (24 atoms): 10 s on 4 vCPUs (AMD EPYC).", "r²SCAN single point (24 atoms, 12 k-points, spin-polarised): 66 s on 4 vCPUs (Intel Xeon).", "r²SCAN single point, 12 runs (light settings): from 13 s to 2.3 min (both of those: 24 atoms, 40 k-points, spin-polarised) on 16 vCPUs, summing to 8.7 min.", "r²SCAN relaxation, 7 runs: from 15 s (24 atoms, 108 k-points, 2 steps) to 3.6 min (48 atoms, 54 k-points, spin-polarised, 2 steps) on 16 vCPUs, summing to 10 min.", "r²SCAN single point with band energies, 3 runs (48 atoms, 54 k-points, spin-polarised): from 96 s (bands at 25 k-points) to 7.8 min (bands at 75 k-points) on 16 vCPUs, summing to 13 min.", "r²SCAN single point with density of states (48 atoms, 12 k-points, 96-point k-mesh for the density of states, spin-polarised): 8.4 min on 16 vCPUs (Intel Xeon).", "r²SCAN+SOC single point with density of states (48 atoms, 12 k-points, 96-point k-mesh for the density of states): 62 min on 16 vCPUs (AMD EPYC).", "r²SCAN+SOC single point with band energies (48 atoms, 12 k-points, bands at 14 k-points): 2.7 min on 16 vCPUs (AMD EPYC).", "Together these used 28 vCPU-hours."]}}